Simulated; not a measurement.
{"title": "GeH₃CH₃(g) → GeH₂CH₃* + H*, at two neighbouring rebonded atoms at a step's foot (bare Si and bare Si) on otherwise H-covered Si(001)-2×1 with rebonded SB steps", "sort": "dissociative adsorption", "process": "epitaxy on Si from the vapour, or its doping, pretreatment or contamination", "equation": "GeH₃CH₃(g) → GeH₂CH₃* + H*", "surface": "H-covered Si(001)-2×1 with rebonded SB steps: a strip of the top layer, three dimers long, that repeats every eight surface spacings. The steps cross its dimer rows, and the lower terrace's first atoms are bonded to their edges. Each dangling bond bears H, except at the reacting site. The site is two neighbouring rebonded atoms at a step's foot (Si and Si), which are bare. What it costs to uncover a site isn't counted. In the equation, * marks a group on the surface.", "molecules": ["methylgermane"], "series": [{"series": "dissociative adsorption, as the face changes (reaction: GeH₃CH₃(g) → GeH₂CH₃* + H*; crystal: Si; cover of the other sites: H)", "what_changes": "the face", "here": "(001)-2×1 with rebonded SB steps, at two neighbouring rebonded atoms at a step's foot (bare Si and bare Si)"}, {"series": "dissociative adsorption, as the reaction changes (crystal: Si; face: (001)-2×1 with rebonded SB steps; cover of the other sites: H; at two neighbouring rebonded atoms at a step's foot (bare Si and bare Si))", "what_changes": "the reaction", "here": "GeH₃CH₃(g) → GeH₂CH₃* + H*"}], "method": {"slab": "The slab has 7 atomic layers, and was built at the bulk's r²SCAN+rVV10 lattice constants. Its lowest two layers are held, as is the underside's ending of H. The top's reconstruction and cover were chosen, and weren't tested against others. For this record DFT relaxed all but the 128 held atoms of the slab's 294 (Si₂₀₄H₉₀), in a periodic cell of 15.37 by 30.75 Å at 90° (4.73 nm²) that is 25 Å high.", "dft": "Plane-wave PAW DFT in our DFT code, with a cutoff of 510 eV (around which the plane waves fade out), the single k-point (0.25, 0.25), Gaussian smearing of 0.02 eV and a dipole correction. Each gas is one molecule in a box, at the same cutoff. Structures were converged on r²SCAN+rVV10's own forces, to 0.03 eV/Å unless a doubt says otherwise, by our optimiser, in which a learned potential only chooses the next point. Each energy is then a single point with a search for lower electronic states, magnetic ones included. The values in HSE06-D3(BJ), rev-vdW-DF2 and RPBE are such single points on r²SCAN+rVV10's structures, and not those methods' own minima or saddles. RPBE has no dispersion term, so can put a state that dispersion binds, as it does a large adsorbed molecule, far too high.", "search": "Paths were searched with the potential PET-MAD (PET-MAD-S 1.6, learned from r²SCAN without spin), with D3(BJ) added. From 2 choices of reacting atoms it relaxed 112 poses with the bonds half made, tried to climb from 16 of them to saddles, and drove the bonds from 10 other starts, and found 10 paths, repeats included. 4 of the lowest paths were then tried in DFT. The record gives one that runs downhill from the gas if there is one, and otherwise the lowest, preferring those without side reactions. Each saddle has a negative curvature in DFT, and was followed down on both sides. A lower path, or another reaction altogether, may exist. Any barrier between the gas and the path's start wasn't searched for in DFT.", "zero_point_terms": "They are harmonic, from the vibrations of 15 atoms at and around the reacting bonds, with all the others held. Each is for r²SCAN+rVV10's own states, and needn't suit a method whose value is between others."}, "known_errors": ["This sort of step missed our check against measurements. Against 3 measured activation energies of hydrides' and HCl's sticking on Si(001) and Ge(001), with zero-point terms added and the lowest of our mechanisms for each, r²SCAN+rVV10 was off by 0.33 eV on average (98% of their mean size), and too low in each. On the same structures the error was 0.26 eV (77%) in HSE06-D3(BJ), 0.21 eV (62%) in rev-vdW-DF2, 0.19 eV (57%) in RPBE. An apparent activation energy of sticking is only a rough measure of the saddle's energy from the gas.", "In 94 random steps of this kind, a second search with two to four times the tries found a path more than 0.1 eV lower, or one with no barrier, in 6, where barriers averaged 1.0 eV. Six slower ones hadn't ended, and neither search can find a mechanism that wasn't among its routes.", "On our structures, mostly of non-metals, VASP's single points repeated 133 of r²SCAN+rVV10's barriers to 0.008 eV on average (1% of their mean size), and 159 reaction energies to 0.012 eV (1%). A finer k-mesh moved such values by under 0.01 eV on average (under 1%), and by 0.17 eV at most.", "Energies are electronic ones, extrapolated to no smearing, with no zero-point, thermal or entropy terms and no spin–orbit coupling. They hold for this slab and coverage, and the slab's size wasn't varied for this case."], "reacting_bonds": {"site_and_mechanism": "GeH₂CH₃ goes to a surface Si atom and H to the other", "bonds_to_form": ["Ge295–Si24", "H300–Si23"], "bonds_to_break": ["Ge295–H300"]}, "outcome": "One saddle was found on the path.", "values": [{"quantity": "barrier", "definition": "The energy of the saddle less that of the adsorbed complex. The path itself starts 0.03 eV above the latter, and no barrier between those two was calculated. In RPBE, another of the path's saddles or minima gives a larger value, which is the one given.", "eV": {"r²SCAN+rVV10": 0.09, "HSE06-D3(BJ)": 0.15, "rev-vdW-DF2": 0.09, "RPBE": 0.07}, "agreement": "The slab's 3 methods with dispersion span 0.06 eV.", "zero_point_term_to_add_eV": {"r²SCAN+rVV10": -0.04}}, {"quantity": "saddle's energy from the gas", "definition": "The energy of the saddle less that of the reactants apart. It's negative where the saddle lies below the gas's level.", "eV": {"r²SCAN+rVV10": -0.3, "HSE06-D3(BJ)": -0.39, "rev-vdW-DF2": -0.5, "RPBE": 0.02}, "agreement": "The slab's 3 methods with dispersion agree on the sign, and span 0.20 eV, or 67% of r²SCAN+rVV10's value.", "zero_point_term_to_add_eV": {"r²SCAN+rVV10": -0.03}}, {"quantity": "reverse barrier", "definition": "The energy of the saddle less that of the path's end.", "eV": {"r²SCAN+rVV10": 2.38, "HSE06-D3(BJ)": 2.43, "rev-vdW-DF2": 2.16, "RPBE": 2.18}, "agreement": "The slab's 3 methods with dispersion span 0.27 eV, or 11% of r²SCAN+rVV10's value.", "zero_point_term_to_add_eV": {"r²SCAN+rVV10": -0.07}}, {"quantity": "adsorption energy", "definition": "The energy of the adsorbed complex less that of the reactants apart. It's negative where the gas binds, before it reacts. Only places near the reacting sites were searched.", "eV": {"r²SCAN+rVV10": -0.39, "HSE06-D3(BJ)": -0.53, "rev-vdW-DF2": -0.59, "RPBE": 0.08}, "agreement": "The slab's 3 methods with dispersion agree on the sign, and span 0.20 eV, or 51% of r²SCAN+rVV10's value. RPBE, without dispersion, has the opposite sign to r²SCAN+rVV10.", "zero_point_term_to_add_eV": {"r²SCAN+rVV10": 0.01}}, {"quantity": "reaction energy", "definition": "The energy of the path's end less that of the reactants apart. It's negative where the step releases energy. The product is the minimum in which this path ends, and may not be the lowest.", "eV": {"r²SCAN+rVV10": -2.68, "HSE06-D3(BJ)": -2.82, "rev-vdW-DF2": -2.66, "RPBE": -2.16}, "agreement": "The slab's 3 methods with dispersion agree on the sign, and span 0.16 eV, or 6% of r²SCAN+rVV10's value. RPBE, without dispersion, has the same sign as r²SCAN+rVV10.", "zero_point_term_to_add_eV": {"r²SCAN+rVV10": 0.04}}], "rate_constants": {"about": "log₁₀ of rates in s⁻¹ over one saddle at one site, by harmonic transition-state theory. Each takes its method's energies, and r²SCAN+rVV10's quantum vibrations of the atoms that the zero-point terms cover, with those under 50 cm⁻¹ raised to that. The spread is that of the methods with dispersion. It isn't the whole error, since tunnelling, other paths, anharmonic motion and the other atoms' entropy are left out. None is given where a barrier is too low for the theory, or from a molecule that the method binds by under 3kT. They haven't been checked against measurements, and aren't rates of growth or etching.", "tables": [{"of": "From the gas over the saddle. It's for a free site and an ideal gas at 1 Torr, and holds while adsorbed molecules mostly desorb again. None is given where they would mostly fill the site.", "rates": [{"celsius": 400, "log10_per_second": {"r²SCAN+rVV10": 3.7, "HSE06-D3(BJ)": 4.4, "rev-vdW-DF2": null, "RPBE": 1.3}}, {"celsius": 600, "log10_per_second": {"r²SCAN+rVV10": 3.4, "HSE06-D3(BJ)": 3.9, "rev-vdW-DF2": 4.5, "RPBE": 1.5}, "spread_in_decades": 1.1}, {"celsius": 800, "log10_per_second": {"r²SCAN+rVV10": 3.2, "HSE06-D3(BJ)": 3.6, "rev-vdW-DF2": 4.1, "RPBE": 1.7}, "spread_in_decades": 0.9}, {"celsius": 1000, "log10_per_second": {"r²SCAN+rVV10": 3.1, "HSE06-D3(BJ)": 3.4, "rev-vdW-DF2": 3.9, "RPBE": 1.8}, "spread_in_decades": 0.8}]}, {"of": "From the adsorbed complex over the saddle. The molecule can desorb instead, so this doesn't rank gases by how readily they react. In RPBE another saddle or minimum gives a larger rise, so there the step is probably slower.", "rates": [{"celsius": 400, "log10_per_second": {"r²SCAN+rVV10": 11.8, "HSE06-D3(BJ)": 11.4, "rev-vdW-DF2": 11.8, "RPBE": null}, "spread_in_decades": 0.4}, {"celsius": 600, "log10_per_second": {"r²SCAN+rVV10": 11.9, "HSE06-D3(BJ)": 11.6, "rev-vdW-DF2": 11.9, "RPBE": null}, "spread_in_decades": 0.3}, {"celsius": 800, "log10_per_second": {"r²SCAN+rVV10": 12.0, "HSE06-D3(BJ)": 11.7, "rev-vdW-DF2": 12.0, "RPBE": null}, "spread_in_decades": 0.3}, {"celsius": 1000, "log10_per_second": {"r²SCAN+rVV10": 12.1, "HSE06-D3(BJ)": 11.8, "rev-vdW-DF2": 12.1, "RPBE": null}, "spread_in_decades": 0.3}]}, {"of": "Backwards from the path's end over the saddle.", "rates": [{"celsius": 400, "log10_per_second": {"r²SCAN+rVV10": -4.7, "HSE06-D3(BJ)": -5.1, "rev-vdW-DF2": -3.1, "RPBE": -3.2}, "spread_in_decades": 2.0}, {"celsius": 600, "log10_per_second": {"r²SCAN+rVV10": -0.7, "HSE06-D3(BJ)": -1.0, "rev-vdW-DF2": 0.6, "RPBE": 0.4}, "spread_in_decades": 1.6}, {"celsius": 800, "log10_per_second": {"r²SCAN+rVV10": 1.8, "HSE06-D3(BJ)": 1.6, "rev-vdW-DF2": 2.9, "RPBE": 2.7}, "spread_in_decades": 1.3}, {"celsius": 1000, "log10_per_second": {"r²SCAN+rVV10": 3.5, "HSE06-D3(BJ)": 3.3, "rev-vdW-DF2": 4.4, "RPBE": 4.3}, "spread_in_decades": 1.1}]}]}, "notes": ["HSE06-D3(BJ)'s values are less sure, since the program warned of the path's start and the saddle (dispersion reference change)."], "states": {"about": "All of these are r²SCAN+rVV10's, unless a key names another method. An atom's number is its place in the cell, and a bonded neighbour is any atom within about 1.3 times the sum of the covalent radii, which at a saddle can be a mere contact. Energies count from the surface before the step, with any arriving gas far away. An imaginary wavenumber is from DFT's curvature along a direction that the optimiser's model gave, so its size is a lower limit. Stiff vibrations are the harmonic ones above 1300 cm⁻¹, of the atoms around the reacting bonds alone. Bader's charges are left out where their basins were doubtful, and on a slab with covalent bonds between like atoms, where their signs can mislead. Löwdin's are on another scale, and are too positive by the electrons that their orbitals miss, as their mean shows. Atoms' moments are Hirshfeld's. A slab's gap and edges are those of the whole thin slab at its k-points, surface states and underside included, so they aren't the material's own. Those points omit Γ, so they can overstate even the slab's gap, and serve only to compare states. Where a molecule has no bound empty level, its LUMO is a state of its box. The dipole is the whole cell's, and is positive where its positive end is on top.", "in_order": [{"state": "the surface before the step", "is": "a minimum", "bonded_neighbours_Å": {"Si23": "Si55 2.37, Si54 2.38, Si27 2.50", "Si24": "Si55 2.37, Si56 2.38, Si28 2.50"}, "loewdin_charges_e": {"Si23": 0.04, "Si24": 0.04, "mean of all atoms": 0.04}, "moments_muB": {"cell": 0.0, "Si24": -0.59, "Si23": 0.59}, "gap_eV": {"r²SCAN+rVV10": 1.2, "HSE06-D3(BJ)": 1.56}, "band_edges_from_the_vacuum_eV": {"r²SCAN+rVV10": {"highest_filled": -5.09, "lowest_empty": -3.89}, "HSE06-D3(BJ)": {"highest_filled": -5.27, "lowest_empty": -3.71}}, "dipole_e_Å": 0.45}, {"state": "the arriving gas", "is": "a molecule of GeCH₆", "lengths_Å": {"Ge295–H300": 1.53}, "stiff_vibrations_per_cm": [1464, 1466, 2139, 2143, 2143, 3051, 3137, 3138], "bonded_neighbours_Å": {"Ge295": "H301 1.53, H302 1.53, H300 1.53, C296 1.94", "H300": "Ge295 1.53"}, "loewdin_charges_e": {"Ge295": 0.56, "H300": -0.06, "mean of all atoms": 0.04}, "homo_lumo_gap_eV": {"r²SCAN+rVV10": 7.77, "HSE06-D3(BJ)": 7.98}}, {"state": "the adsorbed complex", "is": "a minimum off the path, the lowest that was found with the gas whole, which may lie at another site", "energy_eV": -0.39, "lengths_Å": {"Ge295–H300": 1.64, "H300–Si23": 1.73, "Ge295–Si23": 3.11}, "stiff_vibrations_per_cm": [1441, 1444, 1646, 2161, 2190, 3038, 3126, 3146], "bonded_neighbours_Å": {"Si23": "H300 1.73, Si55 2.36, Si54 2.38, Si27 2.51", "Ge295": "H302 1.52, H301 1.52, H300 1.64, C296 1.93", "H300": "Ge295 1.64, Si23 1.73"}, "loewdin_charges_e": {"Si23": 0.23, "Ge295": 0.7, "H300": -0.07, "mean of all atoms": 0.04}, "gap_eV": {"r²SCAN+rVV10": 0.91, "HSE06-D3(BJ)": 1.29}, "dipole_e_Å": 0.83}, {"state": "the path's start", "is": "a minimum", "energy_eV": -0.35, "lengths_Å": {"Ge295–Si24": 4.2, "H300–Si23": 1.73, "Ge295–H300": 1.63}, "stiff_vibrations_per_cm": [1443, 1453, 1780, 2153, 2185, 3034, 3125, 3139], "bonded_neighbours_Å": {"Si23": "H300 1.73, Si55 2.36, Si54 2.38, Si27 2.50", "Si24": "Si55 2.42, Si56 2.44, Si28 2.60", "Ge295": "H301 1.52, H302 1.52, H300 1.63, C296 1.93", "H300": "Ge295 1.63, Si23 1.73"}, "loewdin_charges_e": {"Si23": 0.24, "Si24": -0.22, "Ge295": 0.7, "H300": -0.1, "mean of all atoms": 0.04}, "gap_eV": {"r²SCAN+rVV10": 0.93, "HSE06-D3(BJ)": 1.31}, "dipole_e_Å": 0.94}, {"state": "the saddle", "is": "a saddle", "energy_eV": -0.3, "lengths_Å": {"Ge295–Si24": 3.45, "H300–Si23": 1.71, "Ge295–H300": 1.7}, "angles_deg": {"H300–Ge295–Si24": 67, "Ge295–H300–Si23": 168}, "imaginary_wavenumber_per_cm": 43, "stiff_vibrations_per_cm": [1432, 1449, 1476, 2098, 2161, 3032, 3115, 3149], "bonded_neighbours_Å": {"Si23": "H300 1.71, Si55 2.35, Si54 2.40, Si27 2.50", "Si24": "Si55 2.38, Si56 2.45, Si28 2.57", "Ge295": "H301 1.52, H302 1.54, H300 1.70, C296 1.94", "H300": "Ge295 1.70, Si23 1.71"}, "loewdin_charges_e": {"Si23": 0.21, "Si24": -0.16, "Ge295": 0.61, "H300": -0.09, "mean of all atoms": 0.04}, "gap_eV": {"r²SCAN+rVV10": 1.07, "HSE06-D3(BJ)": 1.41}, "dipole_e_Å": 0.77}, {"state": "the path's end", "is": "a minimum", "energy_eV": -2.68, "lengths_Å": {"Ge295–Si24": 2.38, "H300–Si23": 1.49, "Ge295–H300": 4.0}, "stiff_vibrations_per_cm": [1456, 1457, 2096, 2107, 2160, 3040, 3131, 3133], "bonded_neighbours_Å": {"Si23": "H300 1.49, Si55 2.39, Si54 2.40, Si27 2.51", "Si24": "Ge295 2.38, Si55 2.39, Si56 2.40, Si28 2.51", "Ge295": "H302 1.53, H301 1.53, C296 1.95, Si24 2.38", "H300": "Si23 1.49"}, "loewdin_charges_e": {"Si23": 0.17, "Si24": 0.05, "Ge295": 0.43, "H300": -0.05, "mean of all atoms": 0.04}, "gap_eV": {"r²SCAN+rVV10": 1.42, "HSE06-D3(BJ)": 1.85}, "dipole_e_Å": 0.55}]}, "structures": {"about": "Positions in Å of the reacting groups and the atoms that hold them, with the vacuum along +z. The slab is periodic in its plane, so two bonded atoms may be printed a cell apart. The minima and saddles are r²SCAN+rVV10's.", "the path's start": "Si23 7.77 10.69 13.45; Si24 11.52 10.50 14.07; Si27 7.75 13.19 13.53; Si28 11.47 13.06 13.60; Si54 5.74 9.85 12.54; Si55 9.78 9.84 12.53; Si56 13.37 9.89 12.60; Ge295 8.23 10.11 16.65; C296 9.14 11.76 17.06; H297 9.41 11.76 18.12; H298 10.04 11.83 16.45; H299 8.48 12.60 16.86; H300 7.87 10.09 15.06; H301 9.03 8.83 16.84; H302 6.82 10.00 17.24", "the saddle": "Si23 7.80 10.68 13.52; Si24 11.43 10.55 13.95; Si27 7.76 13.18 13.54; Si28 11.46 13.09 13.58; Si54 5.75 9.85 12.59; Si55 9.72 9.84 12.45; Si56 13.37 9.89 12.62; Ge295 9.21 10.11 16.56; C296 10.03 11.76 17.16; H297 9.80 11.92 18.21; H298 11.11 11.72 17.00; H299 9.63 12.60 16.58; H300 8.45 10.23 15.04; H301 10.01 8.83 16.72; H302 7.85 9.93 17.25", "the path's end": "Si23 7.71 10.63 13.74; Si24 11.51 10.63 13.75; Si27 7.75 13.13 13.57; Si28 11.47 13.13 13.55; Si54 5.77 9.88 12.56; Si55 9.61 9.85 12.53; Si56 13.45 9.88 12.55; Ge295 11.61 9.99 16.04; C296 12.70 11.28 17.01; H297 12.81 10.98 18.05; H298 13.69 11.35 16.56; H299 12.23 12.26 16.97; H300 7.71 10.14 15.15; H301 12.20 8.58 16.17; H302 10.20 9.96 16.64"}, "run_times": ["relaxations with the learned potential PET-MAD and D3(BJ) (294 atoms): 71 s on 8 vCPUs (AMD EPYC).", "r²SCAN+rVV10 relaxation in our DFT code, with the learned potential PET-MAD choosing the steps, 6 runs (294 to 302 atoms): 147 to 3,898 s each on 16 vCPUs (AMD EPYC, Intel Xeon).", "a run of our DFT code that needed more memory, 14 runs (294 to 302 atoms): 157 to 2,679 s each on 16 vCPUs (AMD EPYC, Intel Xeon).", "r²SCAN+rVV10 single point in our DFT code, with a search for lower electronic states, 10 runs (294 to 302 atoms): 219 to 846 s each on 32 vCPUs (AMD EPYC, AMD EPYC 9755, Intel Xeon).", "search for the step's paths with the learned potential PET-MAD and D3(BJ) (302 atoms): 3,560 s on 16 vCPUs (Intel Xeon).", "r²SCAN+rVV10 relaxation of a molecule in our DFT code, with the learned potential PET-MAD choosing the steps (8 atoms): 17 s on 8 vCPUs (AMD EPYC).", "r²SCAN+rVV10 single point of a molecule in our DFT code, with a search for lower electronic states (8 atoms): 17 s on 8 vCPUs (AMD EPYC).", "r²SCAN+rVV10 search for saddles and their ends in our DFT code, with the learned potential PET-MAD choosing the steps (302 atoms): 17,499 s on 32 vCPUs (Intel Xeon).", "r²SCAN+rVV10 relaxation in our DFT code, with the learned potential PET-MAD choosing the steps (302 atoms): 1,069 s on 32 vCPUs (Intel Xeon).", "rev-vdW-DF2 single point of a molecule in our DFT code, with a search for lower electronic states (8 atoms): 20 s on 8 vCPUs (AMD EPYC).", "RPBE single point of a molecule in our DFT code, with a search for lower electronic states (8 atoms): 12 s on 8 vCPUs (AMD EPYC).", "HSE06-D3(BJ) single point of a molecule in our DFT code, with a search for lower electronic states (8 atoms): 24 s on 8 vCPUs (AMD EPYC).", "rev-vdW-DF2 single point in our DFT code, with a search for lower electronic states (294 atoms): 193 s on 32 vCPUs (AMD EPYC).", "RPBE single point in our DFT code, with a search for lower electronic states (294 atoms): 296 s on 16 vCPUs (AMD EPYC).", "HSE06-D3(BJ) single point in our DFT code, with a search for lower electronic states (294 atoms): 47 s on one H200.", "rev-vdW-DF2 single points on 4 structures in our DFT code, with a search for lower electronic states (302 atoms): 600 s on 32 vCPUs (AMD EPYC).", "RPBE single points on 4 structures in our DFT code, with a search for lower electronic states (302 atoms): 1,956 s on 16 vCPUs (Intel Xeon).", "HSE06-D3(BJ) single points on 4 structures in our DFT code, with a search for lower electronic states (302 atoms): 206 s on one H100.", "r²SCAN+rVV10 force constants by finite differences in our DFT code, 5 runs (294 to 302 atoms): 2,891 to 10,076 s each on 16 vCPUs (AMD EPYC, Intel Xeon).", "r²SCAN+rVV10 force constants by finite differences in our DFT code (8 atoms): 147 s on 8 vCPUs (AMD EPYC)."]}